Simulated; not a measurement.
{"property": "hyperfine couplings of a paramagnetic defect, as ESR and ENDOR would see them", "host": "β-Ga₂O₃", "formula": "Ga2O3", "defect": "Al on a site of Ga next to Zn on a site of Ga", "symbol": "Al_Ga–Zn_Ga", "charge": 1, "spin_S": "1", "lies_on": "site 1 of Ga's 2 kinds (4 O at a mean 1.84 Å in the crystal) and site 2 of Ga's 2 kinds (6 O at a mean 2.00 Å in the crystal)", "method": "Every coupling is calculated by DFT, and not measured, in the plane-wave PAW program VASP 6.6.1 (a patched build), with the tensors as in Szász, Hornos, Marsman and Gali (Phys. Rev. B 88, 075202). Each is under its method's name: the screened hybrid HSE06; DD-PBE0, an unscreened hybrid with a share of 1/ε∞ = 0.265 of exact exchange (with ε∞ from r²SCAN in our DFT code); the meta-GGA r²SCAN; or the GGA PBEsol. With less exact exchange a trapped carrier tends to spread further. The cell has 170 sites, on r²SCAN's lattice from our DFT code, with the Γ point alone, a cutoff of 405 eV and the PAW files Al_GW, Ga_d_GW, O and Zn_GW. The starting structure and the spin came from an earlier search over sites, shapes and spins, in r²SCAN and HSE06 in our DFT code. HSE06 relaxed it at that spin, aiming at forces under 0.05 eV/Å. Each method was then made self-consistent at that one structure and spin, from HSE06's orbitals. The contact term includes VASP's perturbative term for the core's polarisation at O, which VASP finds with a GGA's potential in every method. It leaves out the frozen core's polarisation at Al, Ga and Zn. No zero-field splitting is given, since this method can't give one for spins on heavier atoms or on separate anions. The calculation is scalar-relativistic, with no spin–orbit coupling, and so has no g shift and no orbital term. It has no vibrations either. Nuclear spins, moments and abundances are from EasySpin's table, after Stone (IAEA INDC(NDS)-0658 and 0650). For Zn the quadrupole moment is from Stone's later table (INDC(NDS)-0833).", "lab_check": "For nuclei other than transition-metal guests' own, the method passed its check against 73 measured couplings of 45 centres: HSE06's median error in a coupling's size was 7%, with 65 within 30%. DD-PBE0's was 7%, r²SCAN's 10% and PBEsol's 19%. HSE06's median error in 16 measured quadrupole couplings' sizes was 8%, and 58 of 71 centres had the point group of their source's model. Signs weren't checked, and many of the measured values were read from abstracts or from others' tables. Another 8 measured centres have no finished calculation.", "known_error": "In tests in HSE06 on a few centres, the largest coupling of the atom with the most spin changed by up to 7% in a cell twice as large (5 centres, in SiC, AlN, Si₃N₄ and HfO₂), by up to 3% with a higher cutoff and finer grids (9 centres), and by under 1% when relaxed further (10). In the first two of those tests, weaker couplings changed by up to 11% and 6%. All of those were at the Γ point. For five more centres in smaller cells of InGaZnO₄, In₂O₃ and ZnO, three of them at a mean-value point, the higher cutoff and finer grids changed none by over 4%. In narrower gaps the spin reaches further, and the errors are larger: for Se⁺ in Si, in PBEsol, 512 sites on a mesh changed the nearest Si's coupling by about 20%, and a weaker one by over a factor of two. Each PAW file was tested on a few small radicals or free ions, against all-electron X2C in PySCF in the same functional, with the coupling's operator by our own code. Each isotope below has VASP's error in a for the worst test with s-like spin, and for the worst with pure p or d spin, whose a comes from polarisation alone, where there was such a test. Those errors are percentages of the all-electron HSE06 value, and a positive one lies on the side away from zero. With p or d spin, much of r²SCAN's and PBEsol's difference from HSE06 in a is this error in the core's treatment, so b and the atoms' spins compare the functionals more fairly. The field gradients weren't tested in that way. Quadrupole couplings of B, Zn, Ga, Ge and In may be somewhat off. Searching 61 defects again, with three times the random moves, found a lower state at 7 of their 183 stable charges (4%).", "definitions": "Couplings are for H = S·A·I, with the state's whole spin S, and include the sign of the isotope's magnetic moment. The isotropic part a is the contact term. The axial part b is half of the dipolar principal value of largest size, so an axial tensor has a + 2b along its axis and a − b across it. At g = 2, 28.0 MHz splits a line by 1 mT. Vzz is the electric field gradient's principal value of largest size, and η is |Vxx − Vyy|/|Vzz|. In the methods other than HSE06, b and Vzz are from the principal values whose axes lie nearest to HSE06's. An atom's spin is the net spin, in electrons, of all the space that is nearer to it than to any other atom, so a vacancy's is shared among its neighbours. The parts by angular momentum are those within its PAW sphere, which misses much of a diffuse orbital and can take in some of a neighbour's. Places are in Å from the defect's middle. They and the axes are in the Cartesian frame of the primitive cell below. A small v is a vacancy.", "notes": ["The quadrupole coupling of Al may be somewhat too small, through its PAW file."], "structure_in_HSE06": {"in_words": "One Zn lies on a 4-fold site of Ga, with 4 O at 1.85 to 2.02 Å. One Al lies on a 6-fold site of Ga, with 6 O at 1.87 to 1.99 Å. Those two atoms are 3.56 Å apart.", "atoms_as_element_x_y_z_spin": ["Zn -1.57 0.76 -0.35 0.00", "Al 1.57 -0.76 0.35 -0.01", "O -1.88 0.77 -2.18 0.02", "O 1.76 -2.19 -0.84 0.02", "O 1.72 0.70 -0.82 0.03", "O 3.37 -0.75 0.94 0.00", "O -2.86 0.77 1.04 0.00", "O -0.38 -0.80 0.14 0.72", "O 1.35 -2.22 1.68 0.00", "O 1.36 0.71 1.67 0.00", "O -0.45 2.33 0.15 0.69", "O -0.95 2.29 2.46 0.25", "O -0.96 -0.75 2.48 0.21"]}, "spin_on_all_atoms_by_element": {"HSE06": {"Al": -0.01, "Ga": -0.04, "O": 2.04, "Zn": 0.01}, "DD-PBE0": {"Al": -0.01, "Ga": -0.04, "O": 2.04, "Zn": 0.0}, "r²SCAN": {"Al": -0.01, "Ga": -0.04, "O": 2.03, "Zn": 0.02}, "PBEsol": {"Al": 0.0, "Ga": -0.03, "O": 2.0, "Zn": 0.03}}, "isotopes": {"⁶⁷Zn": {"I": "5/2", "γ/2π_MHz/T": 2.669, "Q_barn": 0.122, "natural_abundance_percent": 4.1, "tests_on_radicals": {"with s-like spin": {"all_electron_a_in_HSE06_MHz": 577, "VASP's_error_percent": {"HSE06": -2, "r²SCAN": -1, "PBEsol": 0}}, "VASP's_error_in_b_in_HSE06_percent": 3}}, "²⁷Al": {"I": "5/2", "γ/2π_MHz/T": 11.103, "Q_barn": 0.1466, "natural_abundance_percent": 100.0, "tests_on_radicals": {"with s-like spin": {"all_electron_a_in_HSE06_MHz": 640, "VASP's_error_percent": {"HSE06": -1, "r²SCAN": -5, "PBEsol": 0}}, "with pure p spin": {"all_electron_a_in_HSE06_MHz": -118, "VASP's_error_percent": {"HSE06": 4, "r²SCAN": 11, "PBEsol": -4}}, "VASP's_error_in_b_in_HSE06_percent": 0}}, "¹⁷O": {"I": "5/2", "γ/2π_MHz/T": -5.774, "Q_barn": -0.0256, "natural_abundance_percent": 0.038, "tests_on_radicals": {"with s-like spin": {"all_electron_a_in_HSE06_MHz": -275, "VASP's_error_percent": {"HSE06": 3, "r²SCAN": 15, "PBEsol": 6}}, "with pure p spin": {"all_electron_a_in_HSE06_MHz": -58.8, "VASP's_error_percent": {"HSE06": 5, "r²SCAN": 69, "PBEsol": 19}}, "VASP's_error_in_b_in_HSE06_percent": 2}}, "⁶⁹Ga": {"I": "3/2", "γ/2π_MHz/T": 10.248, "Q_barn": 0.171, "natural_abundance_percent": 60.108, "tests_on_radicals": {"with s-like spin": {"all_electron_a_in_HSE06_MHz": 1783, "VASP's_error_percent": {"HSE06": -1, "r²SCAN": -3, "PBEsol": 0}}, "with pure p spin": {"all_electron_a_in_HSE06_MHz": -310, "VASP's_error_percent": {"HSE06": 22, "r²SCAN": 31, "PBEsol": 5}}, "VASP's_error_in_b_in_HSE06_percent": -2}}}, "about_the_shells": "No symmetry was imposed on the runs. The approximate point group has those of the crystal's operations that keep the nearby atoms within 0.07 Å (0.2 Å in a flexible network, if its bonds match), and the main spins and their couplings within 15%, in HSE06 or on a mesh if one was run. Spins and tensors are averaged over it, since the supercell and its k-point often have less symmetry than the defect. Where they split like nuclei by more than that, the group found is too low. A shell is the nuclei of one element that lie about as far from the defect's middle and whose principal values match within about 5% of the largest, by symmetry or by chance. Its values are their mean, and its place, neighbours and axis are those of one of them. Only the defect's own atoms, those with the most spin and the most strongly coupled are given, and none that lies nearly as close to the defect's image in the next cell. The values are for one frozen structure, whose spin can be gathered on fewer atoms than ESR finds. A real centre that hops or tunnels between like distortions shows their average, and one on another of the host's sites may differ.", "approximate_point_group": "C1", "shells": [{"nucleus": "⁶⁷Zn", "count": 1, "role": "the defect's own", "place_Å": "-1.57 0.76 -0.35", "from_the_nearest_atom_with_the_most_spin_Å": 2.02, "neighbours": "4 O at 1.85 to 2.02 Å", "spin_on_each_atom": {"HSE06": 0.005, "DD-PBE0": 0.004, "r²SCAN": 0.018, "PBEsol": 0.026}, "spin_in_its_sphere_in_HSE06": {"s": -0.006, "p": -0.01, "d": 0.021}, "isotropic_a_MHz": {"HSE06": -12.2, "DD-PBE0": -12.2, "r²SCAN": -12.6, "PBEsol": -10.1}, "axial_b_MHz": {"HSE06": 0.63, "DD-PBE0": 0.61, "r²SCAN": 1.19, "PBEsol": 1.44}, "principal_values_in_HSE06_MHz": [-13.2, -12.5, -10.9], "axis_of_b_in_HSE06": "-0.03 0.00 1.00", "quadrupole_coupling_eQVzz/h_MHz": {"HSE06": -25.8, "DD-PBE0": -26.2, "r²SCAN": -22.4, "PBEsol": -20.3}, "η_in_HSE06": 0.4}, {"nucleus": "²⁷Al", "count": 1, "role": "the defect's own", "place_Å": "1.57 -0.76 0.35", "from_the_nearest_atom_with_the_most_spin_Å": 1.97, "neighbours": "6 O at 1.87 to 1.99 Å", "spin_on_each_atom": {"HSE06": -0.006, "DD-PBE0": -0.006, "r²SCAN": -0.006, "PBEsol": -0.004}, "spin_in_its_sphere_in_HSE06": {"s": -0.002, "p": -0.003, "d": -0.001}, "isotropic_a_MHz": {"HSE06": -8.18, "DD-PBE0": -8.19, "r²SCAN": -8.09, "PBEsol": -7.15}, "axial_b_MHz": {"HSE06": 0.5, "DD-PBE0": 0.51, "r²SCAN": 0.4, "PBEsol": 0.35}, "principal_values_in_HSE06_MHz": [-8.84, -8.52, -7.18], "axis_of_b_in_HSE06": "0.99 -0.14 0.01", "quadrupole_coupling_eQVzz/h_MHz": {"HSE06": 3.06, "DD-PBE0": 3.09, "r²SCAN": 2.76, "PBEsol": 2.79}, "η_in_HSE06": 0.77}, {"nucleus": "¹⁷O", "count": 1, "role": "the one with the most spin in HSE06", "place_Å": "-0.38 -0.80 0.14", "neighbours": "1 Ga at 1.92 Å, 1 Al at 1.97 Å and 1 Zn at 2.02 Å", "spin_on_each_atom": {"HSE06": 0.718, "DD-PBE0": 0.731, "r²SCAN": 0.624, "PBEsol": 0.525}, "spin_in_its_sphere_in_HSE06": {"s": 0.013, "p": 0.598}, "isotropic_a_MHz": {"HSE06": -33.0, "DD-PBE0": -33.7, "r²SCAN": -47.3, "PBEsol": -17.1}, "core's_part_of_a_in_HSE06_MHz": 48.2, "axial_b_MHz": {"HSE06": -56.2, "DD-PBE0": -57.2, "r²SCAN": -49.4, "PBEsol": -40.6}, "principal_values_in_HSE06_MHz": [-145, 23.5, 22.9], "axis_of_b_in_HSE06": "-0.26 -0.01 0.96", "quadrupole_coupling_eQVzz/h_MHz": {"HSE06": -9.99, "DD-PBE0": -10.3, "r²SCAN": -7.87, "PBEsol": -5.38}, "η_in_HSE06": 0.3}, {"nucleus": "¹⁷O", "count": 1, "place_Å": "-0.45 2.33 0.15", "from_the_nearest_atom_with_the_most_spin_Å": 3.13, "neighbours": "2 Ga at 1.91 to 2.02 Å and 1 Zn at 2.00 Å", "spin_on_each_atom": {"HSE06": 0.695, "DD-PBE0": 0.707, "r²SCAN": 0.611, "PBEsol": 0.52}, "spin_in_its_sphere_in_HSE06": {"s": 0.014, "p": 0.581}, "isotropic_a_MHz": {"HSE06": -35.9, "DD-PBE0": -36.7, "r²SCAN": -49.0, "PBEsol": -19.3}, "core's_part_of_a_in_HSE06_MHz": 47.0, "axial_b_MHz": {"HSE06": -54.5, "DD-PBE0": -55.4, "r²SCAN": -48.3, "PBEsol": -40.2}, "principal_values_in_HSE06_MHz": [-145, 18.7, 18.4], "axis_of_b_in_HSE06": "-0.24 0.02 0.97", "quadrupole_coupling_eQVzz/h_MHz": {"HSE06": -9.26, "DD-PBE0": -9.55, "r²SCAN": -7.29, "PBEsol": -4.97}, "η_in_HSE06": 0.34}, {"nucleus": "¹⁷O", "count": 1, "place_Å": "-0.95 2.29 2.46", "from_the_nearest_atom_with_the_most_spin_Å": 3.91, "neighbours": "3 Ga at 1.87 to 2.03 Å", "spin_on_each_atom": {"HSE06": 0.248, "DD-PBE0": 0.242, "r²SCAN": 0.264, "PBEsol": 0.269}, "spin_in_its_sphere_in_HSE06": {"s": 0.009, "p": 0.219}, "isotropic_a_MHz": {"HSE06": -28.6, "DD-PBE0": -28.9, "r²SCAN": -31.6, "PBEsol": -19.4}, "core's_part_of_a_in_HSE06_MHz": 18.0, "axial_b_MHz": {"HSE06": -21.1, "DD-PBE0": -20.6, "r²SCAN": -21.9, "PBEsol": -21.4}, "principal_values_in_HSE06_MHz": [-70.8, -7.6, -7.51], "axis_of_b_in_HSE06": "-0.23 -0.02 0.97", "quadrupole_coupling_eQVzz/h_MHz": {"HSE06": 1.04, "DD-PBE0": 1.12, "r²SCAN": 0.87, "PBEsol": 0.96}, "η_in_HSE06": 0.33}, {"nucleus": "¹⁷O", "count": 1, "place_Å": "-0.96 -0.75 2.48", "from_the_nearest_atom_with_the_most_spin_Å": 2.41, "neighbours": "3 Ga at 1.86 to 2.01 Å", "spin_on_each_atom": {"HSE06": 0.211, "DD-PBE0": 0.204, "r²SCAN": 0.231, "PBEsol": 0.239}, "spin_in_its_sphere_in_HSE06": {"s": 0.007, "p": 0.187}, "isotropic_a_MHz": {"HSE06": -23.6, "DD-PBE0": -23.8, "r²SCAN": -26.3, "PBEsol": -15.8}, "core's_part_of_a_in_HSE06_MHz": 15.4, "axial_b_MHz": {"HSE06": -18.1, "DD-PBE0": -17.6, "r²SCAN": -19.2, "PBEsol": -19.0}, "principal_values_in_HSE06_MHz": [-59.7, -5.58, -5.45], "axis_of_b_in_HSE06": "-0.23 0.02 0.97", "quadrupole_coupling_eQVzz/h_MHz": {"HSE06": 1.67, "DD-PBE0": 1.79, "r²SCAN": 1.36, "PBEsol": 1.41}, "η_in_HSE06": 0.08}, {"nucleus": "⁶⁹Ga", "count": 1, "place_Å": "-1.46 -2.32 -0.33", "from_the_nearest_atom_with_the_most_spin_Å": 1.92, "neighbours": "4 O at 1.82 to 1.92 Å", "spin_on_each_atom": {"HSE06": -0.006, "DD-PBE0": -0.006, "r²SCAN": -0.006, "PBEsol": -0.004}, "spin_in_its_sphere_in_HSE06": {"s": -0.004, "p": -0.008, "d": 0.003}, "isotropic_a_MHz": {"HSE06": -31.4, "DD-PBE0": -31.4, "r²SCAN": -31.8, "PBEsol": -26.5}, "axial_b_MHz": {"HSE06": -0.49, "DD-PBE0": -0.5, "r²SCAN": -0.62, "PBEsol": -0.57}, "principal_values_in_HSE06_MHz": [-32.4, -31.4, -30.5], "quadrupole_coupling_eQVzz/h_MHz": {"HSE06": 31.1, "DD-PBE0": 31.6, "r²SCAN": 27.6, "PBEsol": 24.9}, "η_in_HSE06": 0.61}, {"nucleus": "⁶⁹Ga", "count": 1, "place_Å": "-1.48 3.87 -0.32", "from_the_nearest_atom_with_the_most_spin_Å": 4.82, "neighbours": "4 O at 1.81 to 1.91 Å", "spin_on_each_atom": {"HSE06": -0.006, "DD-PBE0": -0.006, "r²SCAN": -0.006, "PBEsol": -0.003}, "spin_in_its_sphere_in_HSE06": {"s": -0.004, "p": -0.008, "d": 0.003}, "isotropic_a_MHz": {"HSE06": -31.2, "DD-PBE0": -31.1, "r²SCAN": -31.8, "PBEsol": -26.2}, "axial_b_MHz": {"HSE06": 0.42, "DD-PBE0": 0.42, "r²SCAN": 0.51, "PBEsol": 0.53}, "principal_values_in_HSE06_MHz": [-32.0, -31.3, -30.4], "quadrupole_coupling_eQVzz/h_MHz": {"HSE06": 30.6, "DD-PBE0": 31.1, "r²SCAN": 27.4, "PBEsol": 25.1}, "η_in_HSE06": 0.7}], "agreement_between_methods": {"about": "Each is against HSE06. The overlap is 1 − Σ|s − s′|/Σ(|s| + |s′|) over all atoms, and is 1 where their spins are the same. The counts and the mean are over the shells above that have a principal value of 5 MHz or more in HSE06, and the mean is of the changes' sizes, in the principal value whose axis lies nearest to that of HSE06's largest. DD-PBE0 has nearly HSE06's share of exact exchange in this host, so their agreement is little test.", "DD-PBE0": {"overlap_of_the_atoms'_spins": 0.99, "shells_with_the_same_sign_of_a": "8 of 8", "same_strongest_shell": true, "mean_change_in_the_largest_principal_value_percent": 1}, "r²SCAN": {"overlap_of_the_atoms'_spins": 0.91, "shells_with_the_same_sign_of_a": "8 of 8", "same_strongest_shell": true, "mean_change_in_the_largest_principal_value_percent": 4}, "PBEsol": {"overlap_of_the_atoms'_spins": 0.82, "shells_with_the_same_sign_of_a": "8 of 8", "same_strongest_shell": false, "mean_change_in_the_largest_principal_value_percent": 17}}, "host_crystal": {"space_group": "C2/m", "primitive_cell_Å": ["0.0000 3.0398 0.0000", "-1.3888 0.0000 5.6410", "6.1283 -1.5199 0.0022"], "supercell_matrix": [[-2, -2, -1], [-4, 1, 0], [1, -1, -2]], "nearest_image_Å": 12.6}, "run_times": ["a rough start in PBEsol or PBEsol+U, an HSE06 relaxation, and the couplings in HSE06 and then in the three other methods, in VASP (170 atoms): 6,857 s on 32 vCPUs (AMD EPYC)."]}